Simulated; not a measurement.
{"formula": "Ba2BiSbO6", "space_group": "R-3", "property": "spin–orbit splittings at the band edges", "method": {"name": "r²SCAN with spin–orbit coupling", "program": "dft", "known_error": "In our tests on 11 semiconductors with no atom heavier than tellurium, r²SCAN's split-off energies were typically 5% under the measured ones (in Carrier and Wei, arXiv:cond-mat/0403409), while its gaps are usually too narrow, and its spin splittings have had only one test against measurement (Sakano et al., arXiv:1205.3005)."}, "notes": ["The bands, and so the gap, were made self-consistent with spin–orbit coupling, with no atom moved.", "The crystal has an inversion, which with time reversal keeps every level twofold, so no band's spins are split.", "Coordinates of k are in the reciprocal axes of the conventional cell.", "The remaining notes are on the crystal's structure and ground state.", "With spin–orbit coupling a gap in r²SCAN is usually too narrow, so it needn't be nearer the real one than the gap without."], "structure": {"cell": {"a": 6.08, "c": 14.73}, "sites": [["Ba", "6c", 0, 0, 0.251], ["Bi", "3a", 0, 0, 0], ["Sb", "3b", 0, 0, 0.5], ["O", "18f", 0.027, 0.4679, 0.2448]], "relaxed_in": "r²SCAN", "starting_structure": "a measured one from the Crystallography Open Database"}, "values": {"r²SCAN_gap_without_the_coupling_eV": 2.34, "r²SCAN_gap_with_the_coupling_eV": 2.07, "valence_top_at": "zone-boundary point k = (0, 0.5, 1)", "conduction_bottom_at": "zone-boundary point k = (0.5, 0, 0.5)", "valence_spin_splitting_meV": 0, "valence_spin_splitting_coefficient_α_eV_Å": 0, "conduction_spin_splitting_meV": 0, "conduction_spin_splitting_coefficient_α_eV_Å": 0}, "ground_state": {"method": "r²SCAN", "program": "dft", "energy_above_hull_meV_per_atom": 0, "magnetic_order": "none"}, "notes_on_the_results": {"notes": ["Without the coupling, neither edge is a threefold level that lies clear of the other bands, so no split-off energy is given.", "The remaining notes are on the crystal's structure and ground state.", "Without spin–orbit coupling, a wide gap in r²SCAN of an oxide of Bi is typically within about 10% of the measured edge of absorption."]}, "run_times": {"this_property": ["r²SCAN+SOC single point with band energies (10 atoms, 4×4×4 k-mesh, with a search for the band edges over many further k-points): 9 s on 16 vCPUs (AMD EPYC)."]}}